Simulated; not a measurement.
{"material": "amorphous Ga₇₉Si₂₁ oxide", "family": "amorphous oxide semiconductors", "design": {"base": "Ga", "second": "Si", "second_percent": 21, "third": null, "third_percent": 0, "fourth": null, "fourth_percent": 0}, "nominal_atomic_percent": {"Ga": 30.33, "O": 61.61, "Si": 8.06}, "method": "One cell of this glass, which learned potentials quenched from the melt and DFT then relaxed. One cell's values scatter about the glass's. Springs kept the hot anions from pairing. So fast a quench leaves more disorder than a real glass has, and the composition may really crystallise or unmix. VASP then calculated the cells in r²SCAN+rVV10 at one k-point, without spin. A learned potential proposes how the ions follow a strain or a field, and directions in which it slides are pinned. That can leave one cell's modulus a fifth too high. The moduli are Voigt's averages, an upper bound. Neighbours are counted within 1.32 times the cation's usual distance to its three nearest anions, and their means are over the cations. The mean bond length averages each kind of bond's median. The formation energy is from the elements' crystals and molecules, with no correction. The electrons' responses are plain r²SCAN's. The spectrum is of independent electrons on a finer mesh, with the empty bands raised by HSE06's shift. Tauc's line is fitted where α is 30,000 to 200,000 per cm, and no gap is given where it ends well below the cells' lowest transitions. The index is at 633 nm, from ε∞ in a finite field, with that spectrum's dispersion.", "check_against_measurements": {"summary": "Against measurements on dense films and bulk glasses of oxides and oxynitrides, this method's mean error, and its root-mean-square error in a change, were: density 1% low and 5% (45 cases); Young's modulus 18% low and 21% (29 cases); index 1% high and 3% (34 cases); dielectric constant κ 3% low and 37% (76 cases); Tauc gap 13% low and 23% (31 cases, and 1 with no value). Over amorphous materials of all sorts, they were 1% high and 2% for 50 bond lengths, and 1% high and 13% for 53 coordination numbers. No formation energy or thermal conductivity was compared.", "properties": {"density": {"bar": "met", "least_change_taken_as_resolved": "12%"}, "Young's modulus": {"bar": "missed, with an error in a change of 21% (23% among films), against a bar of 11% and 64% for predicting no change", "least_change_taken_as_resolved": "26%"}, "refractive index": {"bar": "missed, with an error in a change of 4.1% among films, against a bar of 3.5% and 19% for predicting no change", "least_change_taken_as_resolved": "7%"}, "dielectric constant κ": {"bar": "missed, with an error in a change of 37% (45% among films), against a bar of 15% and 90% for predicting no change", "least_change_taken_as_resolved": "57%"}, "mean bond length": {"bar": "missed, with an error in a change of 2.7% among films, against a bar of 2% and 22% for predicting no change", "least_change_taken_as_resolved": "4%"}, "mean coordination number": {"bar": "missed, with an error in a change of 13% (15% among films), against a bar of 10% and 69% for predicting no change", "least_change_taken_as_resolved": "17%"}}}, "atoms_in_the_cell": {"Ga": 30, "O": 61, "Si": 8}, "density_g_per_cm3": 4.447, "youngs_modulus_gpa": 95.112, "mean_coordination": 4.395, "mean_bond_length_angstrom": 1.838, "formation_energy_ev_per_atom": -2.211, "bulk_modulus_gpa": 86.604, "shear_modulus_gpa": 36.111, "failures": [], "structure_from_the_learned_potential": {"cubic_cell_side_angstrom": 10.762, "positions_angstrom": {"Ga": [[5.004, 10.472, 8.216], [7.778, 4.353, 6.616], [2.706, 7.329, 9.812], [8.129, 7.448, 7.191], [2.256, 5.335, 6.107], [5.459, 8.219, 10.482], [8.014, 2.535, 9.606], [8.527, 0.698, 3.992], [0.22, 6.718, 8.028], [4.023, 0.666, 3.052], [5.358, 5.206, 5.193], [0.438, 6.534, 1.456], [9.789, 4.607, 10.338], [10.47, 9.251, 0.44], [0.803, 1.01, 2.374], [10.669, 3.987, 5.717], [2.492, 9.34, 7.486], [3.065, 1.738, 8.201], [5.104, 8.353, 2.932], [2.41, 8.833, 1.604], [7.915, 7.874, 1.167], [7.52, 10.602, 10.165], [2.838, 2.606, 4.754], [0.716, 1.065, 6.857], [10.307, 9.344, 5.964], [2.119, 3.864, 0.352], [6.879, 5.516, 9.492], [8.768, 6.025, 3.856], [8.663, 1.41, 7.027], [5.792, 1.953, 5.893]], "O": [[8.291, 3.096, 7.796], [8.358, 5.237, 2.133], [3.171, 10.662, 8.689], [2.946, 4.575, 1.772], [6.66, 8.461, 7.488], [7.939, 4.261, 10.334], [1.701, 7.391, 2.597], [10.276, 2.297, 6.187], [0.187, 8.579, 4.459], [1.235, 7.923, 0.132], [7.542, 1.414, 5.523], [3.699, 9.619, 2.795], [2.345, 1.507, 3.28], [3.692, 8.235, 0.326], [10.647, 6.104, 3.58], [1.281, 2.076, 0.598], [5.042, 1.406, 7.53], [7.115, 2.921, 2.603], [9.867, 8.009, 7.281], [4.506, 1.629, 4.624], [8.537, 9.455, 0.296], [3.213, 3.12, 9.482], [4.305, 9.152, 6.95], [6.092, 8.879, 4.373], [1.602, 3.993, 4.926], [4.083, 4.404, 4.109], [5.341, 4.631, 9.208], [0.479, 4.824, 0.718], [6.982, 7.076, 10.401], [7.265, 0.367, 2.742], [4.3, 6.719, 2.997], [1.124, 1.676, 8.645], [5.854, 9.911, 9.722], [4.623, 7.411, 8.828], [5.556, 4.801, 1.765], [1.856, 7.723, 8.179], [1.338, 10.094, 6.364], [10.083, 1.331, 3.322], [6.785, 5.277, 4.008], [6.075, 3.786, 6.15], [7.256, 1.501, 0.326], [9.903, 2.688, 10.042], [10.563, 0.07, 10.221], [2.405, 1.897, 6.464], [9.954, 6.076, 9.333], [2.763, 5.466, 9.816], [9.025, 4.686, 5.291], [0.6, 5.244, 6.983], [3.469, 4.671, 7.282], [6.146, 8.573, 1.44], [8.101, 7.267, 5.353], [7.836, 0.881, 8.704], [9.849, 0.025, 7.038], [7.55, 5.804, 7.748], [8.123, 7.744, 3.04], [2.069, 6.881, 5.211], [0.982, 10.052, 1.701], [5.031, 1.382, 1.744], [5.029, 6.653, 6.204], [9.774, 7.584, 1.1], [8.619, 9.762, 4.847]], "Si": [[5.187, 7.78, 7.311], [7.651, 8.525, 4.381], [6.628, 1.551, 1.862], [0.974, 7.254, 4.088], [6.964, 4.531, 2.536], [4.175, 5.167, 2.597], [3.794, 4.572, 8.866], [0.344, 1.546, 10.071]]}}, "structure_relaxed_by_dft": {"cubic_cell_side_angstrom": 10.712, "positions_angstrom": {"Ga": [[4.985, 10.418, 8.186], [7.743, 4.339, 6.582], [2.7, 7.296, 9.758], [8.104, 7.429, 7.211], [2.236, 5.327, 6.101], [5.434, 8.177, 10.466], [7.946, 2.511, 9.546], [8.476, 0.726, 3.962], [0.212, 6.67, 8.037], [4.01, 0.669, 3.028], [5.333, 5.197, 5.141], [0.446, 6.463, 1.496], [9.699, 4.569, 10.351], [10.428, 9.188, 0.424], [0.799, 1.047, 2.325], [10.625, 3.968, 5.66], [2.475, 9.288, 7.41], [3.066, 1.731, 8.146], [5.078, 8.308, 2.971], [2.397, 8.807, 1.596], [7.891, 7.817, 1.185], [7.488, 10.536, 10.106], [2.862, 2.647, 4.691], [0.738, 1.076, 6.792], [10.266, 9.313, 5.949], [2.111, 3.829, 0.327], [6.84, 5.487, 9.459], [8.73, 6.017, 3.842], [8.642, 1.4, 6.989], [5.764, 1.946, 5.873]], "O": [[8.309, 3.099, 7.764], [8.341, 5.24, 2.077], [3.135, 10.595, 8.646], [2.918, 4.577, 1.752], [6.632, 8.46, 7.478], [7.854, 4.215, 10.324], [1.732, 7.351, 2.598], [10.226, 2.259, 6.066], [0.146, 8.533, 4.418], [1.223, 7.892, 0.115], [7.511, 1.432, 5.492], [3.679, 9.574, 2.802], [2.341, 1.539, 3.232], [3.682, 8.137, 0.371], [10.621, 6.06, 3.558], [1.273, 2.046, 0.58], [5.015, 1.417, 7.519], [7.097, 2.912, 2.571], [9.846, 7.987, 7.281], [4.503, 1.595, 4.597], [8.505, 9.399, 0.3], [3.209, 3.087, 9.462], [4.292, 9.121, 6.894], [6.063, 8.855, 4.41], [1.599, 4.023, 4.865], [4.083, 4.308, 4.068], [5.312, 4.586, 9.189], [0.476, 4.769, 0.728], [6.964, 7.051, 10.356], [7.182, 0.354, 2.741], [4.32, 6.644, 3.09], [1.12, 1.704, 8.58], [5.794, 9.874, 9.724], [4.597, 7.378, 8.787], [5.533, 4.785, 1.717], [1.851, 7.672, 8.119], [1.357, 10.061, 6.255], [10.007, 1.37, 3.243], [6.768, 5.262, 3.957], [6.038, 3.779, 6.122], [7.238, 1.479, 0.322], [9.834, 2.652, 10.004], [10.514, 0.044, 10.122], [2.417, 1.932, 6.403], [9.85, 6.031, 9.312], [2.724, 5.428, 9.757], [8.981, 4.672, 5.247], [0.582, 5.196, 6.979], [3.465, 4.626, 7.242], [6.12, 8.515, 1.478], [8.073, 7.243, 5.369], [7.733, 0.858, 8.619], [9.836, 0.021, 7.08], [7.483, 5.783, 7.716], [8.101, 7.727, 3.062], [2.064, 6.891, 5.224], [0.969, 10.019, 1.692], [4.984, 1.411, 1.694], [4.997, 6.634, 6.164], [9.744, 7.525, 1.128], [8.59, 9.753, 4.859]], "Si": [[5.168, 7.757, 7.271], [7.625, 8.507, 4.406], [6.584, 1.544, 1.838], [0.981, 7.231, 4.075], [6.95, 4.52, 2.481], [4.161, 5.122, 2.58], [3.773, 4.536, 8.83], [0.335, 1.526, 9.997]]}}, "run_times": ["melt and quench on the learned potential PET-MAD-S 1.6, 6 runs (99 atoms): 1,923 to 4,540 s each on 16 vCPUs (AMD EPYC, Intel Xeon).", "r²SCAN+rVV10 relaxation in VASP, 6 runs (99 atoms): 463 to 1,542 s each on 16 vCPUs (AMD EPYC, Intel Xeon).", "r²SCAN response to a field in VASP, 4 runs (99 atoms): 1,075 to 2,278 s each on 16 vCPUs (AMD EPYC, Intel Xeon).", "r²SCAN+rVV10 force constants in VASP, 4 runs (99 atoms): 901 to 1,079 s each on 16 vCPUs (Intel Xeon).", "r²SCAN+rVV10 elastic constants in VASP, 6 runs (99 atoms): 1,430 to 2,176 s each on 16 vCPUs (AMD EPYC, Intel Xeon).", "HSE06 levels in VASP, 4 runs (99 atoms): 195 to 377 s each on 16 vCPUs (AMD EPYC, Intel Xeon).", "r²SCAN optical spectrum in VASP, 4 runs (99 atoms): 1,307 to 2,026 s each on 16 vCPUs (AMD EPYC, Intel Xeon)."]}